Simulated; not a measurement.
{"formula": "Y4As2TeSe", "space_group": "P2/m", "property": "surface energy and work function", "of": {"face": "(1 0 -1)", "terminations": ["Y, with AsSe at 0.12 Å beneath it as cut", "Y2AsTe, with Y at 2.82 Å beneath it as cut"]}, "method": {"name": "r²SCAN+rVV10 on a slab", "program": "dft", "known_error": "In our r²SCAN tests, work functions were 0.2 eV too low on average and up to 0.7 (37 faces of 16 crystals), and five elements' mean surface energies within 21% of measurement; compounds' are untested."}, "notes": ["The surface stress is rough: in our test on one face of a metal, it went from 0.8 to 1.9 N/m with the mesh and the thickness.", "The cut breaks 5.8 Y–As (2.82 to 2.89 Å), 2.9 Y–Se (3.01 Å) and 2.9 Y–Te (3.06 Å) bonds per nm², for the two new faces together.", "The slab's two sides differ, so its energy and stress are their means, and any pair of numbers is in the order of the terminations.", "The slab is bare and stoichiometric. A learned potential (PET-OMat) chose its cut and starting positions, from which r²SCAN+rVV10 relaxed it, with its middle held. A reconstruction may have been missed, and no other thickness was tried.", "The values leave out spin–orbit coupling."], "structure": {"cell": {"a": 7.169, "b": 4.135, "c": 7.264, "beta": 109.18}, "sites": [["Y", "2m", 0.2659, 0, 0.7757], ["Y", "2n", 0.2503, 0.5, 0.2302], ["As", "1a", 0, 0, 0], ["As", "1e", 0.5, 0.5, 0], ["Te", "1f", 0, 0.5, 0.5], ["Se", "1g", 0.5, 0, 0.5]], "relaxed_in": "r²SCAN+rVV10", "starting_structure": "a calculated one from the Alexandria database", "slab": {"atoms": 24, "thickness_A": 17.6, "surface_cell": {"a": 4.14, "b": 8.36, "gamma": 90.0}}}, "values": {"mean_surface_energy_J_per_m2": 0.79, "work_function_eV": [2.8, 3.18], "mean_tensile_surface_stress_averaged_over_directions_N_per_m": 1.5, "outer_atoms_move_out_from_slab_middle_A": [{"Y": -0.17}, {"Y": {"least": -0.29, "greatest": -0.17}, "Te": 0.26, "As": 0.08}]}, "ground_state": {"method": "r²SCAN+rVV10", "program": "dft", "energy_above_hull_meV_per_atom": 23, "magnetic_order": "none"}, "run_times": {"this_property": ["The learned potential PET-OMat, first guess at the structure, which DFT may not use (8 atoms): 8 s on 4 vCPUs (Intel Xeon).", "The learned potential PET-OMat, screening and relaxations of candidate slabs, 3 runs (at most 112 atoms): from 40 s (1 face) to 2.5 min (13 faces) on 16 vCPUs, summing to 4.2 min.", "r²SCAN+rVV10 relaxation in a fixed cell, 3 runs (cell with vacuum): from 27 s (24 atoms, 45 k-points, 5 steps) to 54 s (32 atoms, 30 k-points, 4 steps) on 16 vCPUs (AMD EPYC), summing to 2.0 min.", "r²SCAN+rVV10 single point, 6 runs: from 24 s (8 atoms, 1,127 k-points) to 1.8 min (32 atoms, 49 k-points, cell with vacuum) on 16 vCPUs, summing to 4.9 min.", "Together these used 3.0 vCPU-hours.", "These runs were for 3 cuts of its faces together."]}}